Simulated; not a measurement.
{"film": "amorphous In–Ga–Zn oxide (In:Ga:Zn = 2:3:1)", "defect": "an oxygen vacancy", "method": "Plane-wave PAW DFT in VASP 6.6.1, with the potentials In_d, Ga_d_GW, Zn, O and H, at 450 eV, in a periodic amorphous cell of about 72 metal atoms, made self-consistent at the one k-point (¼, ¼, ¼). Each run begins with a rough one in PBEsol, which in a charged cell gives a BRMIX warning, as it starts from neutral atoms. Every run is a single point at a structure that r²SCAN relaxed in our DFT code, in a cell that a learned potential had quenched. A defect's structure is a minimum from a search about one site. It needn't be the lowest there, nor its charge the stable one. The cell has one defect for about 100 O, and a uniform background cancels any charge. Its O are matched to the perfect film's by the least movement, which also names any vacant site, and a distance from the defect is from the nearest of that site and its H. r²SCAN and LAK are meta-GGAs, and HSE06 is a screened hybrid. A quadrupole coupling, as NMR sees it, is C_Q = eQV_zz/h, where V_zz is the largest principal value in size of the electric field gradient at the nucleus, with the atoms at rest and no spin. η is that tensor's asymmetry, from 0 to 1, and near 1 the sign of C_Q means little. Q is 2.85783 for ²H, −25.58 for ¹⁷O, 772 for ¹¹⁵In, 107 for ⁷¹Ga and 122 for ⁶⁷Zn, in mb (Pyykkö, Mol. Phys. 116, 1328, 2018), the last good to 8%. The cores are frozen, so their polarisation is left out. The atoms described are any H, any hydroxyl's O, the nearest metal to any H on metal and, where electrons are trapped, the nearby metal or pair of metals whose spheres gain most s electrons in r²SCAN. Beside an H, those must also match the metals that hold the electrons in our DFT code. If that leaves no O or no metal, the most changed one is added, which is that within 4 Å whose 1s level the defect moves most, up or down. In, Ga and Zn count as bonded to O within 2.65, 2.35 and 2.5 Å, and to H within 2.45, 2.2 and 2.25, and H to O within 1.3.", "film's_making": "The film is modelled by 8 cubic, periodic and stoichiometric cells of 174 atoms, with no surface and no hydrogen of their own. A learned potential cooled each from a melt, at 10 K/ps from 1,900 to 700 K, at no pressure. r²SCAN relaxed the cells to zero pressure, though a cube keeps a shear stress of about 1 GPa, and aged them: it put a vacancy (neutral, and +2) or a proton at each O, or a hydride beside each metal atom, relaxed, undid that and relaxed again, and kept any form that was over 0.04 eV lower with no O–O or metal–metal bond. A wider search can still find lower ones. A sputtered or ALD film isn't made so, and its structure may differ.", "known_errors": "Against PySCF's r²SCAN with all electrons in 11 small molecules, the gradients at In, Ga and Zn were on average 10 to 12% too small with the usual potentials, and 2 to 4% with semicore ones, which free the next s and p shells. With either they were about 4% too small at O, and 3% too large at H. In four cells of amorphous InGaZnO₄, semicore potentials raised In's by 10%, Ga's by 9% and Zn's by 4%. No value here is corrected for that. In five defects' cells with the usual potentials, a cutoff of 600 eV or four k-points moved an element's in r²SCAN by under 1% on average. No larger cell was tried, and no second code has repeated a film.", "lab_check": "Against seven measured couplings of Zn, Ga and O in crystalline oxides and hydroxides, r²SCAN's median miss was 20%, which misses our bar of 15%, LAK's 20% and HSE06's 18%. r²SCAN's were 20 to 26% too small at three Ga, 43% at the one Zn, and up to 17% too large at three O. With semicore potentials, which we tried afterwards, its median miss was 18%. We found none at In or H, or in a film.", "series": "Quadrupole couplings: oxygen vacancies in amorphous In–Ga–Zn oxide (In:Ga:Zn = 2:3:1)", "cell": {"name": "cell 2, site 93", "atoms_with_no_defect": "In24 Ga36 Zn12 O102", "side_Å": 12.98, "film's_density_g/cm³": 5.81}, "charge": "+2", "metals_about_the_vacant_site_in_the_perfect_film": "InGa2", "atoms_within_4_Å_of_the_defect_or_described_below,_by_their_numbers_in_this_cell,_xyz_in_Å": "the vacant site: 0.00 0.00 0.00; O 90: 0.12 0.34 -1.72; Ga 47: -0.19 -0.29 2.22; In 9: -0.43 2.11 -0.81; Ga 49: -0.82 -1.24 -1.84; O 158: 1.14 -1.46 1.68; O 86: -1.69 0.75 1.83; O 110: -2.28 -1.19 -0.74; O 130: -0.17 -2.81 -1.17; O 93: 1.07 0.91 2.82; O 118: -2.49 1.88 -0.83; O 98: 3.30 0.03 0.37; O 164: -0.17 3.19 0.98; O 138: 1.75 2.66 -1.25; Ga 26: 2.71 -0.45 2.06; Zn 66: -1.58 -3.10 0.21; Ga 40: -3.40 0.27 -0.88; In 17: 1.64 1.23 -2.89; Zn 61: 3.21 1.80 -0.13; O 171: 2.71 -2.51 -0.50; Zn 60: 1.21 2.76 2.35; O 141: -1.07 -1.19 3.57; Ga 53: 2.25 -3.05 1.27", "nuclei": [{"nucleus": "¹⁷O of atom 86", "is": "the most changed O within 4 Å", "neighbours_(and_how_many_O_each_metal_has)": "Ga at 1.87 Å (4 O), In at 2.15 Å (5 O), In at 2.18 Å (6 O)", "from_the_defect_Å": 2.6, "in_the_perfect_film": "Ga at 1.96 Å (5 O), In at 2.05 Å (5 O), In at 2.09 Å (6 O)", "moved_from_there_Å": 0.23, "in_the_perfect_film_in_r²SCAN": {"C_Q_MHz": 4.98, "η": 0.33}, "C_Q_MHz": {"r²SCAN": 5.03, "LAK": 4.77, "HSE06": 5.21}, "η": {"r²SCAN": 0.78, "LAK": 0.82, "HSE06": 0.76}}, {"nucleus": "⁷¹Ga of atom 47", "is": "the most changed metal within 4 Å", "neighbours": "O at 1.84, 1.84, 1.86 and 1.87 Å; nearest metal Ga at 2.91 Å", "from_the_defect_Å": 2.25, "in_the_perfect_film": "O at 1.85, 1.90, 1.92, 1.96 and 2.02 Å; nearest metal Ga at 2.90 Å", "moved_from_there_Å": 0.41, "in_the_perfect_film_in_r²SCAN": {"C_Q_MHz": -17.5, "η": 0.9}, "C_Q_MHz": {"r²SCAN": 24.8, "LAK": 24.7, "HSE06": 25.7}, "η": {"r²SCAN": 0.41, "LAK": 0.42, "HSE06": 0.44}}], "other_atoms_within_4_Å": {"columns": "the atom (and its neighbours), its distance from the defect in Å, C_Q in MHz in the perfect film in r²SCAN, the same here in r²SCAN, LAK and HSE06, and η here in r²SCAN", "rows": ["O 90 (In2Ga, was In3Ga) 1.75 -2.31 5.23 4.76 5.53 0.72", "In 9 (5 O, was 6 O) 2.30 127 294 290 310 0.44", "Ga 49 (4 O, was 5 O) 2.36 -15.9 8.4 8.5 9.0 0.68", "O 158 (Ga3) 2.50 5.16 6.04 5.68 6.24 0.71", "O 110 (Ga2Zn) 2.68 4.96 4.81 4.45 5.04 0.60", "O 130 (Ga2Zn) 3.05 5.97 5.40 5.02 5.60 0.29", "O 93 (Ga2Zn2) 3.15 -2.34 2.36 2.27 2.40 0.77", "O 118 (In2Ga) 3.23 4.89 4.76 4.34 5.04 0.30", "O 98 (Ga2Zn) 3.33 5.57 5.56 5.13 5.77 0.46", "O 164 (In3Zn) 3.34 1.44 1.48 1.33 1.62 0.54", "O 138 (In2GaZn) 3.42 -2.93 -2.98 -2.85 -3.12 0.43", "Ga 26 (5 O) 3.43 -20.0 -18.5 -18.7 -19.2 0.34", "Zn 66 (4 O) 3.48 29.0 29.0 29.6 29.3 0.49", "Ga 40 (4 O) 3.52 10.7 9.2 9.3 9.6 0.25", "In 17 (6 O) 3.54 121 -99 -99 -106 0.77", "Zn 61 (4 O) 3.68 -23.8 -23.0 -23.1 -24.1 0.62", "O 171 (Ga3) 3.73 4.77 4.89 4.55 5.10 0.33", "Zn 60 (4 O) 3.82 15.4 12.9 13.3 13.2 0.29", "O 141 (InGa2) 3.91 3.29 3.37 3.15 3.56 0.41", "Ga 53 (5 O) 4.00 16.0 24.5 24.7 25.2 0.40"]}, "run_times": ["r²SCAN ground state, with core levels and field gradients, in VASP, 2 runs (173 to 174 atoms): 697 to 731 s each on 16 vCPUs (AMD EPYC).", "LAK ground state, with core levels and field gradients, in VASP (173 atoms): 788 s on 16 vCPUs (AMD EPYC).", "HSE06 ground state, with core levels and field gradients, in VASP (173 atoms): 2,819 s on 16 vCPUs (Intel Xeon)."]}